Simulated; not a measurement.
{"formula": "Zr6As2N", "space_group": "C2/m", "property": "plasma frequency and Fermi velocity", "method": {"name": "r²SCAN", "program": "The DFT code and BoltzTraP2 26.3.1", "known_error": "In our tests on 28 metals, its plasma frequencies missed the measured ones by 13% in the median and were mostly too high, most of all in the magnets Fe and FeSn, at 1.7 and 2.6 times the measured."}, "notes": ["BoltzTraP2 interpolated the bands from 896 irreducible k-points. The sums over the Fermi surface are at 300 K, without spin–orbit coupling. The plasma frequency is Drude's, unscreened. All electrons are taken to have one mean free path λ, which isn't calculated. Correlations that make electrons heavier are left out."], "values": {"plasma_frequency_eV": 2.88, "rms_fermi_velocity_1e5_m_per_s": 3.23, "resistivity_times_mean_free_path_1e-16_ohm_m2": 20.2, "lowest_plasma_frequency_eV": 1.85, "highest_plasma_frequency_eV": 3.76, "resistivity_times_mean_free_path_along_best_axis_1e-16_ohm_m2": 12.2, "resistivity_times_mean_free_path_along_worst_axis_1e-16_ohm_m2": 43.4}, "structure": {"cell": {"a": 10.933, "b": 3.552, "c": 8.629, "beta": 91.12}, "sites": [["Zr", "4i", 0.0571, 0, 0.7512], ["Zr", "4i", 0.3619, 0, 0.5514], ["Zr", "4i", 0.3683, 0, 0.9555], ["As", "4i", 0.2451, 0, 0.2502], ["N", "2a", 0, 0, 0]], "relaxed_in": "r²SCAN", "starting_structure": "a calculated one from the Alexandria database"}, "ground_state": {"method": "r²SCAN", "program": "dft", "energy_above_hull_meV_per_atom": 26, "magnetic_order": "none"}, "notes_on_the_results": {"notes": ["The plasma frequency is 3.76 eV along b, 2.69 at 6° from the normal to the ab plane and 1.85 at 6° from a, with a root mean square of 2.88. On their own k-mesh, these sums have 0.56 states per eV and atom at the Fermi level.", "The resistivity times λ is 12.2 × 10⁻¹⁶ Ω m² along b, 23.2 at 9° from the normal to the ab plane and 43.4 at 9° from a, with a harmonic mean of 20.2."]}, "run_times": {"this_property": ["r²SCAN single point with band energies, 5 runs (9 atoms, 288 k-points): from 10 s (bands at 124 k-points) to 23 s (bands at 896 k-points) on 16 vCPUs (AMD EPYC), summing to 79 s.", "BoltzTraP2, band interpolation and Boltzmann transport, 3 runs (9 atoms, 6 bands): from 3 s (124 irreducible k-points) to 6 s (896 irreducible k-points) on 4 vCPUs (Intel Xeon), summing to 12 s.", "Together these used 22 vCPU-minutes."]}}